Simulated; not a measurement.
{"formula": "AgSn", "space_group": "Cmcm", "property": "electric field gradients and quadrupole couplings", "method": {"name": "r²SCAN", "program": "dft", "known_error": "In our tests on 74 crystals, 83 quadrupole couplings of various elements lay typically 10% from the measured ones, and within 25% four times in five, though small ones can be far off."}, "notes": ["The gradients are for atoms at rest. Vzz is the tensor's principal value of largest size.", "Spin–orbit coupling is left out, which can move the gradients at and beside Sn. In our tests it moved some heavy elements' by next to nothing, and Bi's in Bi₂Se₃ by over half.", "The remaining notes are on the crystal's structure and ground state.", "r²SCAN puts grey tin, the reference for Sn, about 0.1 eV per atom too far below white tin, the metal (against the real difference in Mehl et al., arXiv:2010.07168). So a metal's formation energy can be about 0.1 eV too high for each Sn atom, as our fit to measured intermetallics also finds, with a wide scatter. That changes its energy above the hull only where elemental Sn is a competing phase."], "caution": "Some of these results are doubtful; see the notes after them.", "structure": {"cell": {"a": 3.71, "b": 10.615, "c": 4.499}, "sites": [["Ag", "4c", 0, 0.0841, 0.25], ["Sn", "4c", 0, 0.3561, 0.25]], "relaxed_in": "r²SCAN", "starting_structure": "a calculated one from the Alexandria database"}, "values": {"sites": {"Ag": {"Vzz_1e21_V_per_m2": 3.86, "asymmetry": 0.45, "Vzz_axis": "along a"}, "Sn": {"Vzz_1e21_V_per_m2": 2.84, "asymmetry": 0.46}}}, "ground_state": {"method": "r²SCAN", "program": "dft", "energy_above_hull_meV_per_atom": 130, "magnetic_order": "none"}, "notes_on_the_results": {"notes": ["By Löwdin's projections, Ag's d orbitals hold 9.79 electrons, and dxy + dx²−y² − (dxz + dyz)/2 − dz² is −0.01, with z along the axis of Vzz. These counts move charge from anions to cations, so they compare only between sites with like neighbours, and to about 0.03 electron. A positive imbalance makes Vzz more positive, but uneven p orbitals, which aren't counted, often outweigh it.", "At Sn, a coarser mesh of k-points may change the gradient by up to a quarter, or by 0.04 × 10²¹ V/m² where it is small.", "The remaining notes are on the crystal's structure and ground state.", "Another structure of this formula, one built by analogy with a form of AuSn, in space group P6_3/mmc, lies 30 meV per atom below the crystal."]}, "run_times": {"this_property": ["r²SCAN single point with electric field gradients, 2 runs (4 atoms): 10 s (4,374 k-points) and 29 s (11,616 k-points) on 16 vCPUs (AMD EPYC).", "r²SCAN single point (4 atoms, 2,400 k-points): 36 s on 4 vCPUs (Intel Xeon).", "Together these used 13 vCPU-minutes."]}}